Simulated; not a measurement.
{"formula": "C10H8O2", "space_group": "P-1", "property": "orbital make-up of the electronic states", "method": {"name": "r²SCAN+rVV10, with Löwdin's projections of the states", "program": "our DFT code", "known_error": "In our tests on 61 crystals, our DFT code and VASP agreed within 0.05 eV on a centre and 1 point on a share nine times in ten, but another choice of orbitals often changes a share by 10 to 60% of itself, and typically moves a centre by 0.1 eV, or by 0.3 for an early metal's d and 0.7 for a metal's p."}, "notes": ["Our DFT code projects the states on free atoms' orbitals, made orthogonal by Löwdin's method, and our own script averages over energy, so counts and shares are approximate.", "A shell's centre is the mean energy of the middle 80% of its filled states, over all its element's atoms, and its marks are the means around their 10% and 90% points. Its count includes its share of the bonds, so a formally empty shell has one too.", "What a shell has below the lowest energy that is counted, as in the 2s bands of N, O and F, is left out, so its count can be short.", "Energies are from the valence-band top, and states are counted down to −12 eV. A shell may have gaps between its marks, so its centre is a mean and needn't be a level. Weight in a distant band can pull a mark far out, and the centre too.", "The shares of the highest filled and the lowest empty state are means over any states that are degenerate with them. Those within 0.3 eV can differ, since a flatter band nearby can outweigh that state.", "The rest of the states lies in shells that aren't named, such as most elements' outer s, or in no orbital, as between the atoms.", "The remaining notes are on the crystal's structure and ground state.", "In a crystal of molecules, the gap in r²SCAN+rVV10 was typically 35 to 45% narrower than by G₀W₀ in our tests."], "structure": {"cell": {"a": 6.291, "b": 6.433, "c": 8.75, "alpha": 81.59, "beta": 78, "gamma": 84.79}, "sites": [["C", "2i", 0.0081, 0.4363, 0.1625], ["C", "2i", 0.1493, 0.3138, 0.0364], ["C", "2i", 0.1584, 0.6137, 0.1411], ["C", "2i", 0.2088, 0.4865, 0.897], ["C", "2i", 0.2081, 0.155, 0.5416], ["C", "2i", 0.2713, 0.6421, 0.992], ["C", "2i", 0.2606, 0.0642, 0.6785], ["C", "2i", 0.4114, 0.1844, 0.4151], ["C", "2i", 0.435, 0.7943, 0.4742], ["C", "2i", 0.4947, 0.9749, 0.341], ["H", "2i", 0.0266, 0.6531, 0.7205], ["H", "2i", 0.0454, 0.2063, 0.5236], ["H", "2i", 0.1743, 0.6991, 0.2354], ["H", "2i", 0.1477, 0.029, 0.7892], ["H", "2i", 0.3349, 0.4362, 0.8017], ["H", "2i", 0.3906, 0.7583, 0.9467], ["H", "2i", 0.4041, 0.3192, 0.3247], ["H", "2i", 0.4266, 0.9675, 0.2373], ["O", "2i", 0.2184, 0.1326, 0.0503], ["O", "2i", 0.3105, 0.6596, 0.4826]], "relaxed_in": "r²SCAN+rVV10", "starting_structure": "a measured one from the Crystallography Open Database"}, "values": {"filled_shells": {"C 2p": {"electrons_per_atom": 2.7, "centre_eV": -4.75, "lower_mark_eV": -9.2, "upper_mark_eV": -0.7}, "H 1s": {"electrons_per_atom": 0.7, "centre_eV": -5.79, "lower_mark_eV": -9.8, "upper_mark_eV": -2.8}, "O 2p": {"electrons_per_atom": 4.6, "centre_eV": -3.81, "lower_mark_eV": -7.0, "upper_mark_eV": -0.3}}, "shares_within_0.3_eV_of_the_valence_band_top_percent": {"C 2p": 58, "O 2p": 36, "H 1s": 3, "the rest": 3}, "shares_within_0.3_eV_of_the_conduction_band_bottom_percent": {"C 2p": 63, "O 2p": 29, "H 1s": 1, "the rest": 7}, "shares_of_the_highest_filled_state_percent": {"O 2p": 51, "C 2p": 44, "H 1s": 3, "the rest": 2}, "shares_of_the_lowest_empty_state_percent": {"C 2p": 62, "O 2p": 30, "H 1s": 1, "the rest": 7}}, "ground_state": {"method": "r²SCAN+rVV10", "program": "our DFT code", "energy_above_hull_meV_per_atom": 319, "magnetic_order": "none"}, "notes_on_the_results": {"notes": ["The remaining notes are on the crystal's structure and ground state.", "Its volume ends 8% smaller than in the measured structure from which it began. The calculation leaves out thermal and zero-point expansion."]}, "run_times": {"this_property": ["Our DFT code, r²SCAN+rVV10 single point with density of states (40 atoms, 48 k-points, 567-point k-mesh for the density of states): 43 s on 16 vCPUs (AMD EPYC)."]}}